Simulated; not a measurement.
{"formula": "AgBi2InS5", "space_group": "Cmc2_1", "property": "point defect", "of": {"defect": "Ni on In's site"}, "method": {"name": "HSE06 supercell at one k-point, with the atoms held where r²SCAN left them after a search in PBEsol, and corrected for its size", "program": "VASP 6.6.1, with our DFT code for the band gap and the permittivities, and pydefect 0.10.1 for the correction", "known_error": "Twelve levels of V to Ni in five semiconductors, none an oxide or halide, lay 0.2 eV too near the valence band on average and up to 0.75."}, "notes": ["Charges from +1 to −3 were calculated, in a supercell of 54 atoms whose images lie 10.6 Å apart. There, at one mean-value k-point, away from Γ, VASP relaxed 28 defect structures with PBEsol, and then, with r²SCAN, the best at each charge that the defect held. A relaxation stops, often at its first step in the second functional, once it is predicted to gain under 4 meV more in the first or 8 meV in the second, and that gain is counted. One that runs out of steps may have up to 50 meV left. The size correction (after Kumagai and Oba) uses a static permittivity of 16 to 84 by axis.", "Only the nearest neighbours are listed, so longer bonds may be left out.", "The remaining notes are on the crystal's structure and ground state.", "r²SCAN puts Cu's and Ag's filled d levels too high, so such a compound's gap is typically 0.6 to 1.1 eV too narrow, and can close.", "With spin–orbit coupling a gap in r²SCAN is usually too narrow, so it needn't be nearer the real one than the gap without."], "caution": "Some of these results are doubtful; see the notes after them.", "values": {"host_band_gap_eV": 1.86, "stable_charges": [0, -1, -2], "further_charges_may_be_stable": true, "transition_levels": [{"charges": "0/-1", "above_valence_band_eV": null, "below_conduction_band_eV": null}, {"charges": "-1/-2", "above_valence_band_eV": 1.76, "below_conduction_band_eV": 0.1}]}, "structure": {"cell": {"a": 3.923, "b": 17.691, "c": 12.714}, "sites": [["Ag", "4a", 0, 0.0124, 0], ["Bi", "4a", 0, 0.347, 0.2778], ["Bi", "4a", 0, 0.4047, 0.7338], ["In", "4a", 0, 0.2937, 0.9828], ["S", "4a", 0, 0.0033, 0.6972], ["S", "4a", 0, 0.1453, 0.924], ["S", "4a", 0, 0.2064, 0.329], ["S", "4a", 0, 0.2192, 0.6136], ["S", "4a", 0, 0.4347, 0.9328]], "relaxed_in": "r²SCAN", "starting_structure": "a calculated one from the Alexandria database"}, "ground_state": {"method": "r²SCAN", "program": "our DFT code", "energy_above_hull_meV_per_atom": 46, "magnetic_order": "none"}, "notes_on_the_results": {"notes": ["VASP then ran HSE06 on five of the defect's structures and on the perfect cell, with the atoms held. Those are the states that were stable in r²SCAN or might become so, with any other spin that lay lowest in PBEsol but that neither of the two could hold, and the hybrid hasn't tested any other charge. The valence-band top is the perfect cell's highest level, moved by r²SCAN's step from its k-point to the true top, and the gap of 1.9 eV is HSE06's by our DFT code. These values leave out spin–orbit coupling, which narrows the ground state's gap by 0.33 eV.", "As the Fermi level rises through the gap, the defect's charge goes from 0 to −1, then −2. (0/−1) isn't settled: at a charge of 0, a further hole may well be held like the one before it, but this method can't show by how much. (−1/−2) lies 1.76 eV above the valence-band top and 0.10 eV below the conduction-band bottom. It isn't known whether the defect can turn positive.", "Counting from the valence-band top, the study from r²SCAN's energies, in the same gap, has (+1/0) at 0.09 eV; (0/−1) at 0.31 eV; (−1/−2) at 1.50 eV; (−2/−3) at 1.74 eV.", "At a charge of −1, with two unpaired electrons and 84% of the atoms' spin on one Ni, it has 5 S at 2.41 to 2.54 Å, where In had 6 S at 2.57 to 2.77 Å (of which 1 S is now 3.04 Å away), and lies 0.4 Å off the site. At a charge of −2, with one unpaired electron and 89% of the atoms' spin on one Ni, it has 3 S at 2.21 to 2.25 Å, where In had 6 S at 2.57 to 2.77 Å (of which 3 S are now 3.58 to 3.79 Å away), and lies 1.1 Å off the site.", "Where Ni has a partly filled d or f shell, its levels are less sure, since its structures and spins come from semilocal functionals, and a hybrid too can misplace such a shell. That near the conduction-band bottom, and at so high a charge, (−1/−2) may not lie in the gap at all, given the error of the correction for the cell's size.", "These further numbers aren't settled. By HSE06's own states, at +1, 0, −1, −2 and −3, (0/−1) lies 0.15 eV inside the valence band."]}, "run_times": {"this_property": ["Our DFT code, r²SCAN single point (18 atoms, 24 k-points): 15 s on 4 vCPUs (AMD EPYC).", "Our DFT code, HSE06 single point with band energies (18 atoms, 60 k-points, bands at 3 k-points): 4.1 min on 32 vCPUs (Intel Xeon).", "Our DFT code, r²SCAN single point with band energies (18 atoms, 81 k-points, bands at 4 k-points): 27 s on 4 vCPUs (AMD EPYC).", "Our DFT code, r²SCAN DFPT Γ-point phonons, permittivity and Born charges with their ground state (18 atoms, 81 k-points, further k-points of its own for the field's response): 2.9 min on 16 vCPUs (AMD EPYC).", "Our DFT code, r²SCAN DFPT Γ-point phonons with their ground state (18 atoms, 240 k-points): 4.5 min on 16 vCPUs (AMD EPYC).", "pydefect, finite-size charge corrections, 33 runs: 2 to 3 s each on 4 vCPUs (AMD EPYC), summing to 78 s.", "Its runs, timed or not, include those on the perfect crystal, and the semilocal search for the defect's structures."]}}